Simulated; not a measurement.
{"formula": "Tb8CoGa3", "space_group": "P6_3mc", "property": "spontaneous polarisation and its reversal", "method": {"name": "r²SCAN, with a search for a non-polar structure from which the Berry phase could be followed, at 0 K", "program": "Our DFT code, with our own scripts for that search", "known_error": "The error of these figures isn't known, since our tests against measurement counted no such run."}, "notes": ["References were sought only in the cell of the crystal's magnetic order. An antipolar order that needs a larger cell wasn't tried, and could lie far lower, even below the crystal.", "The remaining notes are on the crystal's structure and ground state.", "Tb is calculated as trivalent, with its 4f electrons held in the core, so their moment and levels are left out. Its PAW file is pslibrary's, regenerated with an added f projector that was set by agreement with VASP.", "r²SCAN can choose the wrong magnetic order, or give one to a crystal that really has none."], "caution": "The crystal's structure or ground state is in some doubt; see the notes after the results.", "values": {"spontaneous_polarisation_μC_per_cm2": null, "switching_barrier_upper_bound_meV_per_atom": null, "polar_well_depth_upper_bound_meV_per_atom": null, "ideal_switching_field_upper_bound_MV_per_cm": null}, "structure": {"cell": {"a": 10.008, "c": 6.937}, "sites": [["Tb", "2a", 0, 0, 0], ["Tb", "2b", "1/3", "2/3", 0.0994], ["Tb", "6c", 0.1722, 0.8278, 0.7802], ["Tb", "6c", 0.4631, 0.5369, 0.4802], ["Co", "2b", "1/3", "2/3", 0.7132], ["Ga", "6c", 0.1639, 0.8361, 0.2294]], "relaxed_in": "r²SCAN", "starting_structure": "a calculated one from the Materials Project"}, "ground_state": {"method": "r²SCAN", "program": "our DFT code", "energy_above_hull_meV_per_atom": 0, "magnetic_order_without_4f_moments": "antiferromagnetic", "kind_of_order_is_decided_in_this_method": false}, "notes_on_the_results": {"notes": ["This run failed a check, so its figures are only in these notes, as calculated, and aren't given as values. In r²SCAN the crystal's own gap is only 0.08 eV, under our limit of 0.15 eV, below which a Berry phase may not be converged.", "No polarisation or barrier is given. The reference is a non-polar structure halfway to the reversed crystal, but it came out with no gap, or nearly none, which in a magnet may be a failing of the calculation. Each atom is taken straight to a nearby place of its kind in the reversed copy, so routes on which a group turns far, and most on which layers slide, aren't tried.", "Relaxed with its symmetry held, the reference has space group P-3m1, and came out 115 meV per atom above the crystal.", "With its own axes and origin, it has a = 10.064 Å and c = 6.82 Å, with Tb at 1a (0, 0, 0), Tb at 1b (0, 0, 0.5), Tb at 2d (1/3, 2/3, 0.2315), Tb at 3e (0.5, 0, 0), Tb at 3f (0.5, 0, 0.5), Tb at 6i (0.1746, 0.8254, 0.754), Co at 2d (1/3, 2/3, 0.7974) and Ga at 6i (0.1635, 0.8365, 0.257).", "This reference did relax, but we give no depth for the polar well where a calculation on its route failed or is in doubt.", "The remaining notes are on the crystal's structure and ground state.", "The magnetic order is undecided, since the lowest states are too close to rank with confidence. DFT often gives a metal weak moments, outside its 4f shells, that the real one lacks, so this one's may not be real.", "Calculated moments can open a gap as narrow as this crystal's in one that is really a metal, as r²SCAN's do in TaSe₂, though a real gap may also be wider."]}, "run_times": {"this_property": ["Our DFT code, r²SCAN relaxation (48 atoms, 48 k-points, spin-polarised, 10 steps): 4.7 min on 16 vCPUs (AMD EPYC).", "Our DFT code, r²SCAN single point (48 atoms, 100 k-points, spin-polarised): 2.5 min on 16 vCPUs (AMD EPYC).", "Together these used 1.9 vCPU-hours."]}}